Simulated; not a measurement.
{"material": "amorphous SiO₂/largely crystalline HfO₂ with an oxide layer of Li, at 10.9×10¹⁴ cations/cm²", "family": "thinner and thicker dipole layers between amorphous silica and largely crystalline hafnia", "design": {"dopant": "Li", "codopant": null, "share": 50, "cations": 12}, "added_cations_1e14_per_cm2": {"Li": 10.88}, "method": "Learned potentials made this structure. NEP89 quenched the two films, and PET-MAD relaxed them, and then, with every mass set to 25 u, melted the middle of the stack at 5000 K, held it at 3200 K for 4.5 ps, cooled it to 1400 K in 9 ps and then to 100 K, and relaxed it. r²SCAN at 500 eV (PAW, Γ point, dipole correction) then relaxed it for up to 12 steps, towards 0.12 eV/Å. Atoms tagged 0 stayed where the potentials put them, and those tagged 2 moved as one body. The undoped stacks' and crystalline oxides' values were calculated beforehand in the DFT code, with the same PAW files. A threshold shift is the vacuum step of a blank, which is the same stack with a layer of HfO₂, less this stack's. The blank's layer has as many cations as this one. What HSE06 adds to the blank is taken from a blank with eight. No cell was tested for whether bonds still join the silica to the hafnia.", "check_against_measurements": "At this dose the method failed its check. With La, Al and Y, mean shifts from the blank were 0.37 V off, where predicting no shift gives 0.29, though the three came out in the measured order. From the stack with no layer, which wasn't the check's zero, they were 0.20 V off. The measured values were interpolated or scaled from other doses, and the other elements and quantities are unchecked at this one. No measured shift was compared for Li.", "limits": "There is no silicon channel, gate metal or fixed charge, and the layer was put at the interface by hand. The potentials have no explicit long-range electrostatics. PET-MAD's energies favour large dipoles more than r²SCAN's do, so it probably exaggerates differences between layers. The slab's free faces can set its gap. The melt's height is fixed by an assumed volume for each oxide, which the added thickness mostly repeats.", "note": "This is one small glass. Its step scatters from glass to glass by 0.6 to 1.2 V, depending on the layer, so only the mean of many is a prediction. A state's shares are as the DFT code divides it among the atoms, and another division would give other shares.", "zero_of_the_shifts": "The blank only adds HfO₂ to HfO₂, which should shift nothing, yet its vacuum step lies 0.41 ± 0.05 V from that of the stack with no layer, for an unknown cause. So the zero of these shifts is unsure by about that much, and those from the blank were mostly more negative than the measured ones.", "threshold_shift_of_all_cells_V": {"mean": -1.073, "standard_error": 0.085, "cells": 125, "mean_from_the_stack_with_no_layer": -0.671}, "r2SCAN": {"vacuum_step_hafnia_less_silica_eV": -0.612, "slab_gap_eV": 4.116, "highest_filled_state_shares": {"O": 0.95, "Si": 0.0, "Hf": 0.04, "Li": 0.01}, "lowest_empty_state_shares": {"O": 0.41, "Si": 0.0, "Hf": 0.55, "Li": 0.04}, "threshold_shift_V": -0.797, "largest_force_left_eV_per_angstrom": 0.088, "dopants": {"Li": {"effective_coordination_number": 3.22, "oxygen_bond_angstrom": 1.954, "share_of_its_oxygens_on_Si": 0.48, "share_of_its_oxygens_on_Hf": 0.64}}, "Si_O_Si_bridges": 42, "oxygens_on_one_Si": 12, "O_O_bonds": 0}, "structure_from_the_learned_potentials": {"cell_angstrom": [10.5, 10.5, 28.0], "elements": "O O Si O O O O O O O Si O O O Si Si O O Si Si O O Si Si O O Si O Si Si O Si Si Si Si Si O Si Si O Si O Si O O O O O Si O O O O O O Si O O O O O O O Si O O Si O O O O O Hf O O Hf O O O O O Hf Hf Hf O Hf O O O O Hf O O O Hf O O Hf Hf O O O O O O O Hf O O O Hf Hf Hf O O O O O O O O Hf O O O Hf Hf Hf O Hf O Hf O O Hf O O O O Hf Hf Hf O O O O Li Li Li O Li Li Li O Li Li Li O Li Li O Li", "tags": "010111010010110100001001011111000111000000000101000011110111110111111000211212212211112222212211112211211212211121122121221121121222211211221221111111111111111111", "positions_angstrom": [[8.918, 8.432, 8.46], [5.623, 0.777, 11.27], [9.775, 1.052, 7.226], [7.803, 10.202, 10.106], [9.848, 8.942, 11.08], [5.138, 8.201, 11.987], [4.837, 8.443, 8.058], [8.304, 4.052, 15.411], [6.283, 1.078, 8.674], [0.777, 1.049, 6.639], [6.717, 7.986, 12.296], [5.702, 6.305, 5.63], [0.62, 0.643, 11.262], [4.633, 6.571, 9.965], [7.134, 6.383, 6.502], [4.436, 1.023, 12.372], [3.78, 4.45, 5.375], [2.109, 9.531, 5.514], [1.842, 8.138, 6.356], [5.511, 2.351, 8.028], [7.091, 9.046, 13.462], [2.535, 3.349, 7.329], [4.111, 5.93, 6.026], [8.069, 3.771, 10.479], [6.579, 3.515, 7.806], [0.171, 9.642, 13.617], [0.478, 1.582, 9.959], [3.892, 4.845, 12.54], [10.141, 10.192, 12.165], [8.558, 8.797, 10.028], [4.159, 5.885, 7.65], [8.142, 3.76, 7.528], [2.794, 3.078, 8.898], [3.011, 3.558, 12.901], [1.041, 4.355, 10.915], [7.083, 3.201, 14.829], [8.94, 2.442, 6.927], [2.239, 0.499, 6.212], [9.228, 8.556, 6.87], [8.087, 7.658, 6.1], [5.133, 6.892, 8.493], [8.111, 5.044, 6.503], [3.501, 2.99, 6.064], [4.367, 2.756, 9.097], [4.866, 2.257, 6.554], [1.438, 3.798, 12.429], [2.849, 6.98, 5.707], [6.678, 4.648, 10.855], [3.508, 9.333, 8.388], [3.264, 0.193, 7.494], [6.653, 6.576, 8.044], [2.259, 8.384, 7.925], [7.548, 7.837, 10.876], [0.05, 3.091, 10.452], [0.626, 5.849, 10.825], [3.69, 8.851, 11.497], [0.204, 7.961, 6.412], [2.39, 4.264, 9.92], [7.706, 2.225, 10.594], [7.068, 6.464, 12.929], [2.582, 7.77, 11.874], [3.515, 10.189, 12.415], [8.663, 4.085, 9.039], [6.817, 0.935, 10.207], [3.533, 9.489, 9.988], [8.756, 4.354, 11.9], [7.272, 4.971, 12.362], [1.933, 1.771, 9.308], [10.448, 2.062, 14.708], [9.102, 10.183, 6.617], [2.8, 1.732, 5.282], [9.939, 0.973, 8.846], [10.333, 8.044, 22.292], [10.205, 2.927, 17.69], [1.559, 0.336, 19.034], [6.832, 2.796, 22.294], [1.602, 5.464, 19.081], [1.585, 4.089, 22.666], [3.332, 1.321, 20.905], [4.899, 6.399, 14.836], [10.331, 9.295, 20.708], [3.333, 2.795, 22.292], [3.304, 4.419, 18.52], [8.805, 4.37, 17.342], [2.672, 0.911, 16.536], [6.073, 10.283, 14.846], [8.583, 1.65, 22.718], [3.332, 6.572, 20.906], [6.834, 6.571, 20.906], [8.581, 9.339, 22.666], [8.583, 5.458, 21.194], [5.21, 5.339, 19.076], [10.334, 6.573, 20.902], [1.582, 1.648, 22.716], [0.945, 2.113, 16.417], [10.334, 8.044, 17.791], [4.488, 2.827, 18.11], [6.914, 0.768, 17.904], [3.333, 8.045, 22.293], [5.082, 1.649, 22.718], [7.46, 2.63, 17.901], [8.964, 0.635, 12.723], [10.332, 1.322, 20.906], [3.098, 3.18, 14.468], [6.643, 3.949, 13.416], [5.083, 6.899, 22.718], [6.66, 6.613, 18.556], [6.832, 9.294, 20.71], [10.332, 4.046, 20.712], [7.537, 1.659, 14.667], [4.108, 2.43, 16.147], [9.258, 0.464, 14.767], [6.834, 8.044, 22.293], [3.324, 5.982, 17.331], [8.373, 5.427, 19.072], [5.078, 4.089, 22.667], [8.579, 4.091, 22.668], [10.291, 5.597, 16.712], [6.833, 1.322, 20.906], [2.771, 8.62, 17.884], [8.585, 6.898, 22.718], [5.082, 0.208, 21.193], [8.59, 0.078, 18.987], [5.058, 1.211, 13.846], [3.332, 4.045, 20.708], [1.309, 6.687, 17.322], [4.067, 7.521, 16.153], [1.581, 0.209, 21.191], [2.361, 3.465, 16.968], [5.082, 5.459, 21.194], [5.082, 9.339, 22.666], [8.581, 0.21, 21.193], [6.832, 4.044, 20.71], [7.731, 10.194, 16.196], [3.379, 10.426, 18.148], [1.581, 9.339, 22.664], [5.713, 3.503, 15.626], [5.353, 0.803, 16.545], [3.333, 9.293, 20.709], [10.333, 2.795, 22.294], [10.354, 9.86, 18.414], [1.582, 5.459, 21.194], [1.581, 6.898, 22.718], [4.534, 9.181, 15.171], [10.427, 0.266, 16.605], [7.476, 6.183, 16.841], [1.79, 8.827, 14.285], [10.205, 2.908, 13.003], [6.701, 6.155, 15.127], [3.546, 2.305, 11.981], [3.908, 6.651, 13.072], [0.724, 7.479, 11.548], [3.751, 7.739, 19.224], [5.386, 7.893, 17.825], [4.751, 4.903, 10.786], [2.721, 6.424, 10.326], [6.148, 3.452, 19.001], [2.059, 7.459, 15.602], [4.796, 4.663, 14.282], [9.113, 7.115, 16.656], [5.204, 0.205, 19.044], [10.332, 2.695, 19.466]]}, "structure_after_r2SCAN": {"cell_angstrom": [10.5, 10.5, 28.0], "elements": "O O Si O O O O O O O Si O O O Si Si O O Si Si O O Si Si O O Si O Si Si O Si Si Si Si Si O Si Si O Si O Si O O O O O Si O O O O O O Si O O O O O O O Si O O Si O O O O O Hf O O Hf O O O O O Hf Hf Hf O Hf O O O O Hf O O O Hf O O Hf Hf O O O O O O O Hf O O O Hf Hf Hf O O O O O O O O Hf O O O Hf Hf Hf O Hf O Hf O O Hf O O O O Hf Hf Hf O O O O Li Li Li O Li Li Li O Li Li Li O Li Li O Li", "tags": "010111010010110100001001011111000111000000000101000011110111110111111000211212212211112222212211112211211212211121122121221121121222211211221221111111111111111111", "positions_angstrom": [[8.918, 8.432, 8.46], [5.616, 0.797, 11.259], [9.775, 1.052, 7.226], [7.779, 10.175, 10.096], [9.844, 8.885, 11.02], [5.122, 8.22, 11.911], [4.837, 8.443, 8.058], [8.483, 4.08, 15.027], [6.283, 1.078, 8.674], [0.777, 1.049, 6.639], [6.692, 7.956, 12.202], [5.702, 6.305, 5.63], [0.643, 0.582, 11.195], [4.641, 6.561, 9.959], [7.134, 6.383, 6.502], [4.413, 1.07, 12.336], [3.78, 4.45, 5.375], [2.109, 9.531, 5.514], [1.842, 8.138, 6.356], [5.511, 2.351, 8.028], [7.116, 9.006, 13.339], [2.535, 3.349, 7.329], [4.111, 5.93, 6.026], [8.13, 3.725, 10.478], [6.579, 3.515, 7.806], [0.243, 9.623, 13.517], [0.482, 1.576, 9.949], [3.903, 4.888, 12.352], [10.159, 10.14, 12.085], [8.537, 8.777, 10.004], [4.159, 5.885, 7.65], [8.142, 3.76, 7.528], [2.794, 3.078, 8.898], [3.021, 3.626, 12.784], [0.999, 4.361, 10.88], [7.175, 3.221, 14.641], [8.94, 2.442, 6.927], [2.239, 0.499, 6.212], [9.228, 8.556, 6.87], [8.087, 7.658, 6.1], [5.133, 6.892, 8.493], [8.111, 5.044, 6.503], [3.501, 2.99, 6.064], [4.367, 2.756, 9.097], [4.866, 2.257, 6.554], [1.428, 3.892, 12.41], [2.849, 6.98, 5.707], [6.719, 4.617, 10.751], [3.508, 9.333, 8.388], [3.264, 0.193, 7.494], [6.653, 6.576, 8.044], [2.259, 8.384, 7.925], [7.507, 7.797, 10.782], [0.035, 3.084, 10.424], [0.576, 5.852, 10.766], [3.678, 8.889, 11.479], [0.204, 7.961, 6.412], [2.359, 4.271, 9.893], [7.748, 2.188, 10.597], [7.079, 6.448, 12.826], [2.561, 7.816, 11.87], [3.52, 10.218, 12.408], [8.663, 4.085, 9.039], [6.824, 0.929, 10.206], [3.517, 9.523, 9.977], [8.769, 4.369, 11.892], [7.253, 4.963, 12.259], [1.937, 1.772, 9.296], [10.542, 2.114, 14.571], [9.102, 10.183, 6.617], [2.8, 1.732, 5.282], [9.939, 0.973, 8.846], [10.576, 7.99, 21.991], [10.374, 2.926, 17.439], [1.813, 0.294, 18.722], [7.075, 2.742, 21.994], [1.811, 5.439, 18.792], [1.828, 4.035, 22.366], [3.576, 1.267, 20.604], [5.031, 6.432, 14.567], [10.574, 9.241, 20.408], [3.576, 2.741, 21.992], [3.526, 4.39, 18.262], [8.99, 4.353, 17.041], [2.865, 0.869, 16.234], [6.193, 10.317, 14.676], [8.826, 1.596, 22.418], [3.576, 6.518, 20.606], [7.077, 6.517, 20.606], [8.824, 9.285, 22.366], [8.826, 5.404, 20.893], [5.455, 5.306, 18.767], [10.577, 6.519, 20.602], [1.825, 1.594, 22.416], [1.125, 2.052, 16.216], [10.517, 7.967, 17.492], [4.685, 2.775, 17.893], [7.13, 0.756, 17.705], [3.576, 7.991, 21.993], [5.325, 1.595, 22.417], [7.674, 2.62, 17.588], [8.928, 0.504, 12.628], [10.575, 1.268, 20.605], [3.202, 3.3, 14.347], [6.585, 3.9, 13.245], [5.326, 6.845, 22.418], [6.877, 6.619, 18.285], [7.075, 9.24, 20.409], [10.575, 3.992, 20.411], [7.596, 1.672, 14.506], [4.275, 2.408, 15.928], [9.372, 0.496, 14.627], [7.077, 7.99, 21.993], [3.522, 5.914, 17.025], [8.608, 5.394, 18.758], [5.322, 4.035, 22.366], [8.822, 4.037, 22.368], [10.48, 5.533, 16.333], [7.076, 1.268, 20.606], [2.93, 8.568, 17.606], [8.828, 6.844, 22.418], [5.326, 0.154, 20.893], [8.842, 0.039, 18.7], [5.043, 1.288, 13.806], [3.575, 3.991, 20.408], [1.484, 6.6, 17.021], [4.204, 7.506, 15.92], [1.824, 0.155, 20.89], [2.529, 3.391, 16.802], [5.325, 5.405, 20.893], [5.325, 9.285, 22.366], [8.824, 0.156, 20.893], [7.075, 3.99, 20.41], [7.875, 10.188, 15.988], [3.643, 10.36, 17.795], [1.824, 9.285, 22.364], [5.877, 3.568, 15.529], [5.522, 0.794, 16.391], [3.576, 9.239, 20.408], [10.576, 2.741, 21.994], [10.611, 9.766, 18.168], [1.825, 5.405, 20.893], [1.824, 6.844, 22.418], [4.656, 9.241, 15.074], [10.605, 0.225, 16.388], [7.675, 6.184, 16.557], [1.89, 8.74, 13.994], [10.116, 3.683, 13.545], [6.822, 6.22, 14.894], [3.5, 2.321, 11.901], [3.912, 6.65, 12.971], [0.709, 7.487, 11.451], [3.922, 7.723, 18.967], [5.549, 7.856, 17.588], [4.802, 4.847, 10.653], [2.774, 6.366, 10.405], [6.355, 3.468, 18.666], [2.227, 7.396, 15.31], [4.854, 4.673, 14.148], [9.319, 7.088, 16.292], [5.428, 0.134, 18.783], [10.518, 2.637, 19.189]]}, "run_times": ["melt and quench of 2 cells with the learned potential PET-MAD, 64 runs (162 atoms): 2,382 to 5,534 s each on 4 vCPUs (AMD EPYC, Intel Xeon).", "r²SCAN relaxation, 125 runs (162 atoms): 84 to 815 s each on 16 vCPUs (AMD EPYC, Intel Xeon).", "HSE06 single point, 4 runs (162 atoms): 413 to 590 s each on 16 vCPUs (AMD EPYC)."]}